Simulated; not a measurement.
{"formula": "YbSn3", "space_group": "Pm-3m", "property": "orbital make-up of the electronic states", "method": {"name": "r²SCAN, with Löwdin's projections of the states", "program": "our DFT code", "known_error": "In our tests on 61 crystals, our DFT code and VASP agreed within 0.05 eV on a centre and 1 point on a share nine times in ten, but another choice of orbitals often changes a share by 10 to 60% of itself, and typically moves a centre by 0.1 eV, or by 0.3 for an early metal's d and 0.7 for a metal's p."}, "notes": ["Our DFT code projects the states on free atoms' orbitals, made orthogonal by Löwdin's method, and our own script averages over energy, so counts and shares are approximate.", "A shell's centre is the mean energy of the middle 80% of its filled states, over all its element's atoms, and its marks are the means around their 10% and 90% points. Its count includes its share of the bonds, so a formally empty shell has one too.", "Energies are from the Fermi level, and states are counted down to −12 eV, or −17 for Yb 5d, Sn 5s and Sn 5p. A shell may have gaps between its marks, so its centre is a mean and needn't be a level. Weight in a distant band can pull a mark far out, and the centre too.", "Densities of states are of both spins, and are converged to about 5%, except beside narrow peaks and in dips. Those at the Fermi level are averaged over about 0.1 eV, so beside a steep edge they take in its tail.", "The rest of the states lies in shells that aren't named, such as most elements' outer s, or in no orbital, as between the atoms. Most metals' empty p shells aren't projected on, so their neighbours' counts and shares take in part of that weight.", "The d shell of Yb is wide enough to take in part of the neighbours' states, so its weight in the filled states and at the Fermi level can be too high.", "These states are calculated without spin–orbit coupling, which would split Sn 5p and Yb 4f.", "The remaining notes are on the crystal's structure and ground state.", "r²SCAN binds trivalent Yb too weakly, by about 0.6 eV for each Yb atom beyond its usual error, and divalent YbCl₂ by 0.4, in our tests against measurement. It also puts Yb's filled 4f levels too high, which narrows the gap of a compound of divalent Yb or closes it."], "caution": "The crystal's structure or ground state is in some doubt; see the notes after the results.", "structure": {"cell": {"a": 4.683}, "sites": [["Yb", "1a", 0, 0, 0], ["Sn", "3c", 0, 0.5, 0.5]], "relaxed_in": "r²SCAN", "starting_structure": "a measured one from the Crystallography Open Database"}, "values": {"filled_shells": {"Yb 5d": {"electrons_per_atom": 2.2, "centre_eV": -4.1, "lower_mark_eV": -8.8, "upper_mark_eV": -0.8}, "Yb 4f": {"electrons_per_atom": 13.8, "centre_eV": -0.62, "lower_mark_eV": -0.7, "upper_mark_eV": -0.5}, "Sn 5s": {"electrons_per_atom": 1.4, "centre_eV": -7.05, "lower_mark_eV": -10.1, "upper_mark_eV": -2.1}, "Sn 5p": {"electrons_per_atom": 2.4, "centre_eV": -3.14, "lower_mark_eV": -7.9, "upper_mark_eV": -0.8}}, "states_at_the_fermi_level_per_eV_per_atom": 0.3, "mean_states_per_eV_per_atom_in_ranges_from_the_fermi_level": {"−1.5 to 0 eV": 2.68, "−0.3 to 0 eV": 0.38, "0 to 0.3 eV": 0.38, "0 to 1.5 eV": 0.51}, "shares_at_the_fermi_level_percent": {"Sn 5p": 49, "Yb 4f": 25, "Yb 5d": 17, "Sn 5s": 6, "the rest": 3}, "states_at_the_fermi_level_per_eV_per_atom_of_its_element": {"Yb 5d": 0.2, "Yb 4f": 0.29, "Sn 5s": 0.024, "Sn 5p": 0.19}}, "ground_state": {"method": "r²SCAN", "program": "our DFT code", "energy_above_hull_meV_per_atom": 0, "magnetic_order": "none"}, "notes_on_the_results": {"notes": ["Within 1.5 eV of the Fermi level the density of states, per eV and atom and averaged over about 0.1 eV, is highest (13.94) at −0.60 eV. It stays above half of that from −0.72 to −0.53 eV. Within 1.5 eV of the Fermi level it is lowest (0.23) at −0.05 eV.", "The remaining notes are on the crystal's structure and ground state.", "Learned potentials relaxed some other structures of this formula and put them higher, and DFT didn't calculate them, so one may still be lower.", "Spin–orbit coupling takes the ground state's density of states at the Fermi level from 0.30 to 0.38 per eV per atom."]}, "run_times": {"this_property": ["Our DFT code, r²SCAN single point with density of states (4 atoms, 8×8×8 k-mesh, 14×14×14 k-mesh for the density of states): 15 s on 4 vCPUs (AMD EPYC)."]}}